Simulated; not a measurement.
{"material": "amorphous Nb₀.₈Y₀.₂O₂.₃ on 4H-SiC", "family": "amorphous insulators on GaN and silicon carbide", "design": {"channel": "4H-SiC", "host": "Nb", "guest": "Y", "share": 0.2, "nitrogen": 0}, "what": "one cell of amorphous Nb₀.₈Y₀.₂O₂.₃", "formula": "Nb24Y6O69", "method": "Quenched from the melt with the learned potential PET-MAD, which also gave the vibrations, and relaxed with its cell in r²SCAN (our DFT code). The gap with vibrations is from one snapshot, so its difference from the gap at rest is noisy. A gap is at Γ. It passes over one filled level for every 20 anions, and up to as many empty ones that are spread over fewer than ten atoms. The number of empty levels that are passed over is 0 in r²SCAN, 0 in HSE06, and in dielectric-dependent PBE0 0 at rest and 2 in the snapshot. So those four gaps may not all end on the same level. With no empty level passed over in each, and the same filled ones, the gaps would be 3.61, 4.66, 5.51 and 4.97 eV. Our DFT code is version 0.2.0, and VASP is version 6.6.1, in our patched build r10. PET-MAD gives forces in two ways, as the gradient of its energy and by a quicker direct prediction, which needn't agree with it. This cell was quenched with the gradient, and the glasses in the method's own check against measurements with the direct forces. The optical permittivity is from r²SCAN in VASP.", "check_against_measurements": {"summary": "Barriers for holes were compared with 18 photoemission values from three groups, mostly of simple oxides on GaN. A change of insulator within one group's values was 0.63 eV off, against 1.03 eV for predicting no change, but among the metal oxides alone it was hardly better than predicting no change. Barriers for electrons failed the same check (1.6 eV off, no better than no change), and oxynitrides, the interface's own dipole and the other properties are unchecked.", "properties": {"barrier for holes": {"bar": "missed, with an error in a change of 0.63 eV, where 0.5 was allowed and predicting no change gives 1.03", "least_change_taken_as_resolved": "0.65 eV"}}, "failed": {"barrier for electrons": "an error in a change of 1.63 eV, against a bar of 0.50 and 1.60 for predicting no change"}}, "known_limit": "Against 12 measured cases on GaN and SiC, ten of this method's conduction edges were within about 0.8 eV, as often high as low. MgO's was about 3 eV too low, and that of an oxide of Al and Ti 1.5 eV too high. So a change in the barrier for electrons between insulators was no better than predicting none.", "caveats": ["By our own rule, a cell is partly crystallised if its cations' strongest Bragg peak is over half a perfect crystal's. Glassy ones have 0.15 to 0.4 of it, and some lie between.", "The hybrid's gaps of these glasses can miss those of real films by about 2 eV either way. Silica's is 9.9 eV against a measured 8.9 (Afanas'ev and Stesmans, 2000), and MgO's barriers on GaN are 2.3 eV for holes and 0.1 for electrons, against a measured 1.2 and 2.8 (Supardan and colleagues, 2019)."], "quench_ps": 13.8, "partly_crystallised": false, "density_g_cm3": 4.002, "optical_permittivity_zz": 3.871, "gap_ev": {"r2scan": 3.607, "hse06": 4.664, "dielectric_dependent_pbe0": 5.508, "dielectric_dependent_pbe0_with_vibrations": 5.226}, "cations": {"Nb": {"anions_around": 5.25, "median_bond_angstrom": 1.946}, "Y": {"anions_around": 6.333, "median_bond_angstrom": 2.281}}, "largest_force_left_ev_angstrom": 0.019, "structure_from_learned_potential": {"lattice_angstrom": [[11.731, 0.0, 0.0], [0.0, 11.731, 0.0], [0.0, 0.0, 11.731]], "sites_fractional": [["O", 0.2025, 0.0515, 0.0132], ["Y", 0.5179, 0.6541, 0.3252], ["O", 0.5241, 0.1977, 0.9504], ["O", 0.4072, 0.5022, 0.585], ["Nb", 0.3217, 0.4932, 0.7348], ["O", 0.1661, 0.818, 0.5442], ["O", 0.5855, 0.7368, 0.159], ["Nb", 0.7831, 0.0798, 0.0911], ["O", 0.804, 0.6462, 0.7161], ["O", 0.6974, 0.4313, 0.065], ["Nb", 0.052, 0.1512, 0.4577], ["O", 0.7008, 0.0113, 0.5595], ["O", 0.3754, 0.155, 0.237], ["O", 0.6358, 0.1967, 0.7591], ["O", 0.0845, 0.2556, 0.3502], ["Nb", 0.8804, 0.7928, 0.7193], ["Nb", 0.1571, 0.0707, 0.855], ["Nb", 0.9917, 0.2667, 0.6814], ["O", 0.7166, 0.8976, 0.3847], ["Nb", 0.3098, 0.4235, 0.491], ["O", 0.0359, 0.7621, 0.7545], ["O", 0.7692, 0.094, 0.9374], ["O", 0.8198, 0.6338, 0.1376], ["Nb", 0.1873, 0.7962, 0.6933], ["O", 0.2861, 0.5983, 0.9821], ["O", 0.5995, 0.7365, 0.7536], ["O", 0.1806, 0.9506, 0.7466], ["O", 0.7099, 0.2184, 0.1295], ["O", 0.0306, 0.7577, 0.0744], ["O", 0.368, 0.3156, 0.0472], ["O", 0.0882, 0.2214, 0.8324], ["O", 0.3476, 0.8129, 0.722], ["Nb", 0.6919, 0.3682, 0.2223], ["O", 0.8327, 0.3752, 0.2797], ["O", 0.5032, 0.8446, 0.3496], ["O", 0.871, 0.1862, 0.7246], ["O", 0.6605, 0.6634, 0.4366], ["O", 0.6837, 0.6336, 0.9351], ["O", 0.8323, 0.7731, 0.5499], ["O", 0.4464, 0.7932, 0.9352], ["Nb", 0.2319, 0.5864, 0.2906], ["Nb", 0.5696, 0.9496, 0.4756], ["Nb", 0.4023, 0.6784, 0.0433], ["O", 0.5867, 0.2869, 0.3185], ["O", 0.1312, 0.3293, 0.0371], ["O", 0.0041, 0.5181, 0.9878], ["Y", 0.0596, 0.9459, 0.0765], ["O", 0.8893, 0.2999, 0.9701], ["Nb", 0.9759, 0.6189, 0.1089], ["Y", 0.9879, 0.422, 0.3784], ["O", 0.1505, 0.0255, 0.4327], ["O", 0.8733, 0.5321, 0.4763], ["O", 0.0274, 0.9974, 0.8998], ["O", 0.9089, 0.0781, 0.4358], ["O", 0.172, 0.4804, 0.408], ["O", 0.3497, 0.6902, 0.1975], ["O", 0.2408, 0.4875, 0.1666], ["Nb", 0.5697, 0.91, 0.2086], ["Nb", 0.6294, 0.5642, 0.7744], ["O", 0.2342, 0.4242, 0.8567], ["O", 0.045, 0.5637, 0.2411], ["O", 0.238, 0.6254, 0.7171], ["Nb", 0.7635, 0.6174, 0.5425], ["O", 0.4617, 0.958, 0.1131], ["O", 0.5747, 0.0486, 0.3002], ["O", 0.4676, 0.5441, 0.7986], ["O", 0.1023, 0.1628, 0.6136], ["Nb", 0.4782, 0.181, 0.7978], ["O", 0.3685, 0.5457, 0.371], ["O", 0.6274, 0.5151, 0.2479], ["O", 0.5475, 0.9925, 0.7869], ["O", 0.1542, 0.9158, 0.2326], ["O", 0.9612, 0.3033, 0.5274], ["O", 0.8943, 0.9455, 0.6397], ["Y", 0.6995, 0.2825, 0.9261], ["O", 0.5191, 0.866, 0.5908], ["Nb", 0.4699, 0.1791, 0.353], ["O", 0.7992, 0.8673, 0.824], ["Y", 0.7479, 0.0414, 0.7479], ["O", 0.419, 0.3134, 0.7496], ["O", 0.3351, 0.1051, 0.8512], ["O", 0.3745, 0.2889, 0.4379], ["O", 0.929, 0.0599, 0.1371], ["O", 0.4695, 0.0784, 0.4855], ["Nb", 0.0172, 0.3628, 0.9226], ["Nb", 0.8379, 0.9349, 0.4797], ["Y", 0.3756, 0.1208, 0.0482], ["Nb", 0.1198, 0.8744, 0.3765], ["O", 0.2253, 0.3977, 0.6225], ["Nb", 0.6667, 0.5973, 0.0818], ["O", 0.6496, 0.5264, 0.6206], ["O", 0.501, 0.5577, 0.0523], ["O", 0.9639, 0.8646, 0.3838], ["O", 0.7109, 0.9435, 0.1312], ["O", 0.6921, 0.4357, 0.8293], ["Nb", 0.4919, 0.8435, 0.7789], ["O", 0.1778, 0.722, 0.3501], ["Nb", 0.2629, 0.4197, 0.0194], ["O", 0.9881, 0.4057, 0.7675]]}, "structure_after_r2scan": {"lattice_angstrom": [[11.511, 0.158, -0.092], [0.158, 11.479, 0.125], [-0.092, 0.125, 12.147]], "sites_fractional": [["O", 0.2084, 0.0285, 0.0147], ["Y", 0.5186, 0.6542, 0.3097], ["O", 0.5075, 0.209, 0.9511], ["O", 0.4033, 0.513, 0.5784], ["Nb", 0.3325, 0.4714, 0.7309], ["O", 0.145, 0.7987, 0.5566], ["O", 0.5801, 0.7442, 0.144], ["Nb", 0.7849, 0.0776, 0.0843], ["O", 0.7975, 0.6427, 0.7142], ["O", 0.7009, 0.4351, 0.0603], ["Nb", 0.0582, 0.1525, 0.4757], ["O", 0.6951, 0.0174, 0.5569], ["O", 0.3677, 0.1752, 0.2314], ["O", 0.6298, 0.2037, 0.7733], ["O", 0.0962, 0.2588, 0.372], ["Nb", 0.874, 0.7925, 0.721], ["Nb", 0.1537, 0.0469, 0.8626], ["Nb", 0.992, 0.2665, 0.6893], ["O", 0.7206, 0.9019, 0.389], ["Nb", 0.3121, 0.4263, 0.49], ["O", 0.0285, 0.7526, 0.7642], ["O", 0.7626, 0.0908, 0.9353], ["O", 0.8404, 0.6273, 0.1148], ["Nb", 0.1815, 0.7701, 0.6979], ["O", 0.2855, 0.613, 0.9809], ["O", 0.5924, 0.738, 0.7541], ["O", 0.1876, 0.9258, 0.7679], ["O", 0.7113, 0.2194, 0.1249], ["O", 0.0602, 0.74, 0.0815], ["O", 0.3777, 0.3616, 0.0682], ["O", 0.0814, 0.2039, 0.8363], ["O", 0.3489, 0.7971, 0.6997], ["Nb", 0.7008, 0.3714, 0.214], ["O", 0.8445, 0.3748, 0.2731], ["O", 0.5034, 0.8491, 0.3349], ["O", 0.8652, 0.1898, 0.7224], ["O", 0.6493, 0.6637, 0.4365], ["O", 0.6898, 0.637, 0.9284], ["O", 0.8215, 0.7768, 0.5583], ["O", 0.4365, 0.8065, 0.9217], ["Nb", 0.2313, 0.593, 0.288], ["Nb", 0.5679, 0.945, 0.4665], ["Nb", 0.4059, 0.6915, 0.0382], ["O", 0.591, 0.2969, 0.3061], ["O", 0.1624, 0.2963, 0.0246], ["O", 0.0326, 0.4914, 0.0003], ["Y", 0.0677, 0.9331, 0.0863], ["O", 0.892, 0.2828, 0.9804], ["Nb", 0.0034, 0.6013, 0.1169], ["Y", 0.9877, 0.4265, 0.3883], ["O", 0.1587, 0.0197, 0.4541], ["O", 0.868, 0.5324, 0.483], ["O", 0.0219, 0.9809, 0.9127], ["O", 0.9124, 0.0856, 0.4472], ["O", 0.1747, 0.487, 0.4074], ["O", 0.349, 0.6861, 0.1887], ["O", 0.1903, 0.5178, 0.1517], ["Nb", 0.5605, 0.9226, 0.1976], ["Nb", 0.64, 0.5635, 0.7714], ["O", 0.2515, 0.4257, 0.8615], ["O", 0.0318, 0.5818, 0.2687], ["O", 0.2315, 0.6094, 0.7173], ["Nb", 0.7543, 0.6195, 0.5431], ["O", 0.4486, 0.9781, 0.1068], ["O", 0.5763, 0.0588, 0.2833], ["O", 0.4747, 0.5312, 0.79], ["O", 0.1024, 0.1535, 0.6294], ["Nb", 0.4706, 0.1747, 0.8043], ["O", 0.3734, 0.5342, 0.353], ["O", 0.6408, 0.5268, 0.2338], ["O", 0.5277, 0.0042, 0.7685], ["O", 0.1414, 0.9224, 0.2514], ["O", 0.9669, 0.3072, 0.539], ["O", 0.8937, 0.9471, 0.6454], ["Y", 0.693, 0.285, 0.9317], ["O", 0.5211, 0.8634, 0.5802], ["Nb", 0.4712, 0.1887, 0.3402], ["O", 0.7853, 0.8675, 0.8175], ["Y", 0.7404, 0.0472, 0.7444], ["O", 0.4108, 0.3078, 0.7339], ["O", 0.3234, 0.1141, 0.8585], ["O", 0.3877, 0.2943, 0.4367], ["O", 0.9324, 0.0539, 0.1332], ["O", 0.464, 0.0754, 0.4619], ["Nb", 0.0227, 0.3393, 0.9297], ["Nb", 0.8366, 0.9413, 0.4885], ["Y", 0.3493, 0.1543, 0.0484], ["Nb", 0.1214, 0.875, 0.3922], ["O", 0.229, 0.3889, 0.6161], ["Nb", 0.6779, 0.6067, 0.0722], ["O", 0.6468, 0.5237, 0.6219], ["O", 0.507, 0.569, 0.0365], ["O", 0.964, 0.8622, 0.4015], ["O", 0.708, 0.9432, 0.1273], ["O", 0.7109, 0.4349, 0.8288], ["Nb", 0.4788, 0.8449, 0.7711], ["O", 0.2056, 0.7287, 0.361], ["Nb", 0.2528, 0.4386, 0.0199], ["O", 0.9895, 0.399, 0.7845]]}, "run_times": ["r²SCAN and HSE06 on the channel's crystal in our DFT code (8 atoms): 8 s on 16 vCPUs (Intel Xeon).", "melt and quench of the insulator on the channel with PET-MAD, 10 runs (279 atoms): 1,115 to 1,796 s each on 16 vCPUs (AMD EPYC).", "r²SCAN relaxation of the stack in our DFT code, 10 runs (375 atoms): 280 to 901 s each on 16 vCPUs (Intel Xeon).", "melt, quench and vibrations of the glass with PET-MAD, on its energy's gradient, 6 runs (99 atoms): 3,350 to 3,581 s each on 4 vCPUs (AMD EPYC).", "r²SCAN relaxation of the glass in our DFT code, 6 runs (99 atoms): 157 to 786 s each on 16 vCPUs (AMD EPYC, Intel Xeon).", "levels of the glass in our DFT code, once with HSE06 and twice with dielectric-dependent PBE0, 6 runs (99 atoms): 423 to 667 s each on 16 vCPUs (Intel Xeon)."]}